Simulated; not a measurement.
{"formula": "BaAmCl6", "space_group": "R-3", "property": "band gap", "method": {"name": "HSE06, without phonons or spin–orbit coupling", "program": "our DFT code", "known_error": "We have no test on such magnets, and in our tests on four magnetic dioxides of actinides HSE06 missed the measured gap by 0.3 eV on average."}, "notes": ["The least direct gap is taken within one spin.", "With americium this gap may depend on the code: in our one test, of its diiodide, VASP's was 0.4 eV narrower than our DFT code's.", "HSE06's band edges were sought on its k-mesh, at points where the ground state's bands lie at or near their edges, and where its own levels pointed to a narrower gap. So a place that symmetry doesn't fix is usually taken from those bands, and is only rough.", "HSE06 with spin–orbit coupling isn't set up here for magnets.", "Spin–orbit coupling, which is left out, splits a partly filled f shell, and may change this gap markedly.", "Coordinates of k are in the reciprocal axes of the conventional cell.", "The remaining notes are on the crystal's structure and ground state.", "Nearly all the compounds of Am from which the hull is built are copies of like elements' compounds, so a missing competing phase is likelier than usual.", "A partly filled 5f shell has several states in r²SCAN, and a calculation can end in one that is up to 0.1 eV per atom above the lowest, with another gap and another ranking of the magnetic orders. In our tests against measurement, r²SCAN bound trivalent americium too weakly, by about 0.8 eV for each Am atom, and tetravalent by 0.4. So it can make americium divalent where it really isn't.", "r²SCAN puts the filled 5f levels of americium too high and the empty ones too low, so the real gap may be much wider than r²SCAN's, as it was by 1.5 to 2 eV in our tests of three dioxides.", "The ground state's two gaps alone don't show whether spin–orbit coupling has inverted the bands.", "r²SCAN+rVV10 can choose the wrong magnetic order, or give one to a crystal that really has none."], "caution": "The crystal's structure or ground state is in some doubt; see the notes after the results.", "structure": {"cell": {"a": 6.602, "c": 20.055}, "sites": [["Ba", "3a", 0, 0, 0], ["Am", "3b", 0, 0, 0.5], ["Cl", "18f", 0.0513, 0.3331, 0.4203]], "relaxed_in": "r²SCAN+rVV10", "starting_structure": "a guess, made by putting other elements into another crystal's structure, with its cell estimated from like compounds, by learned potentials and a fit to DFT's volumes"}, "values": {"band_gap_eV": 1.84, "gap_type": "indirect, but nearly direct", "valence_top_at": "near k = (0.2, 0.2, 0)", "conduction_bottom_at": "zone-boundary point k = (0.5, 0, 0.5)", "least_direct_gap_eV": 1.86, "least_direct_gap_at": "near k = (0.39, 0.04, 0.1)", "band_gap_with_spin_orbit_eV": null}, "ground_state": {"method": "r²SCAN+rVV10", "program": "our DFT code", "energy_above_hull_meV_per_atom": 110, "band_gap_eV": 0.62, "band_gap_with_spin_orbit_eV": 0.34, "magnetic_order": "ferromagnetic", "kind_of_order_is_decided_in_this_method": false}, "notes_on_the_results": {"notes": ["Both edges belong to the majority spin.", "The remaining notes are on the crystal's structure and ground state.", "One compound that might be among its lowest competing phases, Ba₄Am₃Cl₁₆ (structure by analogy, space group R-3, with 46 atoms in its primitive cell), went uncalculated, so the energy above the hull may be too low.", "The ground state's moments on americium are the spins alone, without the orbital moments that spin–orbit coupling brings. The real moments on americium, and their order, may be quite different, or they may vanish.", "The magnetic order is undecided, since the lowest states are too close to rank with confidence.", "The gap depends on the order: in r²SCAN+rVV10 and on the same k-points, another state, with opposed spins and no net moment, has a gap that is 0.06 eV wider."]}, "run_times": {"this_property": ["Our DFT code, HSE06 single point with band energies, 2 runs (8 atoms, 25 k-points, bands at 5 k-points, spin-polarised): 63 s to 3.0 min each on 16 vCPUs (AMD EPYC).", "Our DFT code, PBEsol+U single point, 2 runs (8 atoms, 16 k-points, spin-polarised): 4 to 6 s each on 4 vCPUs (AMD EPYC).", "Our DFT code, PBEsol+U search for the lowest filling of the orbitals (8 atoms, 16 k-points, spin-polarised, light settings): 67 s on 4 vCPUs (AMD EPYC).", "Together these used 70 vCPU-minutes."]}}